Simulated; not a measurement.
{"formula": "Ra3AlO5", "space_group": "I4/mcm", "property": "relaxed structure and formation energy", "method": {"name": "r²SCAN", "program": "dft", "known_error": "On oxides and halides in our tests, it missed measured formation enthalpies by 0.07 eV per atom and volumes by 1% on average."}, "notes": ["A learned potential took the relaxation's first steps, and DFT finished it. No distortion of lower symmetry was looked for, except any that an order of spins or orbitals brings, so the crystal may be unstable against one.", "The values with spin–orbit coupling rest on a further run, with no atom moved and the spins started along c. All the others leave it out.", "The hull is built from a list of measured and predicted phases of these elements, in the same method. Most of those were relaxed by a learned potential and then loosely by DFT, which in a few left the potential's cell as it was.", "The states at the Fermi level are averaged over about 0.1 eV.", "A label such as Ra1 counts that element's sites, in the structure's order.", "The formation energy is relative to bcc Ra, fcc Al and O₂ molecules.", "Our list of phases has no other structure of this formula, so none was compared.", "Nearly all the compounds of Ra from which the hull is built are copies of like elements' compounds, so a missing competing phase is likelier than usual.", "Radium has no stable isotope, so this crystal is radioactive.", "r²SCAN can give a metal moments that are too large, or that the real one lacks, and can choose the wrong order."], "caution": "Some of these results are doubtful; see the notes after them.", "structure": {"cell": {"a": 7.445, "c": 11.885}, "sites": [["Ra", "4a", 0, 0, 0.25], ["Ra", "8h", 0.1779, 0.6779, 0], ["Al", "4b", 0, 0.5, 0.25], ["O", "4c", 0, 0, 0], ["O", "16l", 0.1314, 0.6314, 0.343]], "relaxed_in": "r²SCAN", "before_relaxation": {"source": "a guess, made by putting other elements into another crystal's structure, with its cell estimated from like compounds, by learned potentials and a fit to DFT's volumes", "space_group": "I4/mcm", "cell": {"a": 7.631, "c": 11.387}, "sites": [["Ra", "4a", 0, 0, 0.25], ["Ra", "8h", 0.1833, 0.6833, 0], ["Al", "4b", 0, 0.5, 0.25], ["O", "4c", 0, 0, 0], ["O", "16l", 0.133, 0.633, 0.3444]]}}, "values": {"formation_energy_eV_per_atom": -2.716, "energy_above_hull_meV_per_atom": 48, "cohesive_energy_eV_per_atom": 5.18, "band_gap_eV": 0.0, "states_at_fermi_level_per_eV_per_atom": 0.48, "unenhanced_sommerfeld_coefficient_mJ_per_K2_per_mol_of_atoms": 1.13, "density_g_per_cm3": 7.92, "volume_Å3_per_atom": 18.3, "magnetic_order": "ferromagnetic", "kind_of_order_is_decided_in_this_method": true, "net_moment_μB_per_formula_unit": 1.0, "formation_energy_with_spin_orbit_eV_per_atom": -2.721, "band_gap_with_spin_orbit_eV": 0.0, "states_at_fermi_level_with_spin_orbit_per_eV_per_atom": 0.46, "dimensions_of_bonding": 3, "is_polar": false, "nearest_neighbours_Å": {"Al–O": 1.77, "Ra–O": 2.74}, "neighbours": {"Ra1": "10 O (2 at 2.97 and 8 at 3.12 Å)", "Ra2": "8 O (4 at 2.74 and 4 at 2.98 Å)", "Al": "4 O at 1.77 Å [AlO₄ tetrahedron, angles 103 to 113°]", "O1": "6 Ra (4 at 2.74 and 2 at 2.97 Å)", "O2": "1 Al at 1.77 Å and 5 Ra (1 at 2.74, 2 at 2.98 and 2 at 3.12 Å)"}, "shortest_distances_of_other_pairs_Å": {"Ra–Al": 3.51, "Ra–Ra": 3.75}, "lowest_mixture_of_other_formulas": [{"formula": "Ra4Al2O7", "space_group": "Cmce", "share_of_atoms": 0.722, "formation_energy_eV_per_atom": -2.985, "structure_is_by_analogy": true}, {"formula": "RaO2", "space_group": "I4/mmm", "share_of_atoms": 0.167, "formation_energy_eV_per_atom": -1.966, "structure_is_by_analogy": true}, {"formula": "RaO", "space_group": "Fm-3m", "share_of_atoms": 0.111, "formation_energy_eV_per_atom": -2.527, "structure_is_by_analogy": true}], "energy_above_that_mixture_meV_per_atom": 48}, "notes_on_the_results": {"notes": ["Through its 10 O, Ra1 shares faces with 8 Ra, edges with 4 Ra and 4 Al, and corners with 10 Ra. Through its 8 O, Ra2 shares faces with 9 Ra, edges with 2 Al, and corners with 6 Ra and 2 Al. Through its 4 O, Al shares edges with 8 Ra, and corners with 4 Ra.", "The relaxed crystal is itself among the listed phases, one built by analogy with a form of Ba₃AlO₅.", "The crystal's carriers and moments are those of holes in its anions' p bands. A functional without exact exchange spreads such holes too far, and so can a hybrid on the same symmetric structure. A real crystal would probably trap them, on single anions or in bonds between two, and not be a magnetic metal."]}, "run_times": {"relaxation_and_ground_state": ["The learned potential PET-MAD, first guess at the structure, which DFT may not use (18 atoms): 20 s on 4 vCPUs (AMD EPYC).", "r²SCAN single point, 5 runs (18 atoms): from 10 s (75 k-points, light settings) to 71 s (75 k-points, spin-polarised, light settings) on 4 vCPUs (AMD EPYC), summing to 2.5 min.", "r²SCAN single point, 10 runs (spin-polarised): from 23 s (36 atoms, 32 k-points, light settings) to 4.5 min (72 atoms, 100 k-points) on 16 vCPUs, summing to 12 min.", "r²SCAN relaxation, 2 runs (spin-polarised): 2.5 min (18 atoms, 5×5×5 k-mesh, 9 steps) and 6.2 min (72 atoms, 32 k-points, 6 steps) on 16 vCPUs.", "r²SCAN single point with band energies, 2 runs (18 atoms, 400 k-points, spin-polarised): 30 s (bands at 24 k-points) and 71 s (bands at 94 k-points) on 16 vCPUs.", "r²SCAN single point with density of states (18 atoms, 75 k-points, 600-point k-mesh for the density of states, spin-polarised): 34 s on 16 vCPUs (Intel Xeon).", "r²SCAN+SOC single point with density of states (18 atoms, 75 k-points, 600-point k-mesh for the density of states): 5.1 min on 16 vCPUs (Intel Xeon).", "Together these used 7.6 vCPU-hours."]}}